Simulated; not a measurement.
{"formula": "Tl2NiO4", "space_group": "Ima2", "property": "refractive index and optical absorption", "method": {"name": "r²SCAN+U by independent particles, moved to HSE06's gap, without excitons, local fields, phonons or spin–orbit coupling", "program": "dft", "known_error": "We have no test on magnets, and in our tests on 54 other crystals with direct gaps over 1.2 eV, it missed the refractive index measured below the gap by 3% on average."}, "notes": ["HSE06 can hold up moments and open a false gap in a compound that is really a metal, as many with one d electron or a mixed valence are.", "The onsets share the error of HSE06's gap. In our tests on 44 magnetic insulators of 3d metals, HSE06 missed the measured gap, mostly an edge of absorption, by 0.7 eV on average, and was usually too wide.", "The remaining notes are on the crystal's structure and ground state.", "In our tests on oxides of divalent Mn or Ni, the gap in r²SCAN with a U was mostly too narrow, by up to 1.8 eV.", "r²SCAN+U can choose the wrong magnetic order, or give one to a crystal that really has none.", "With a U, an order of the d orbitals can distort a crystal far more than it really does."], "caution": "Some of these results are doubtful; see the notes after them.", "structure": {"cell": {"a": 6.456, "b": 9.203, "c": 6.565}, "sites": [["Tl", "4a", 0, 0, 0], ["Tl", "4b", 0.25, 0.2484, 0.2475], ["Ni", "4b", 0.25, 0.6232, 0.0019], ["O", "4b", 0.25, 0.0053, 0.7559], ["O", "4b", 0.25, 0.5011, 0.7455], ["O", "8c", 0.0025, 0.2484, 0.9947]], "relaxed_in": "r²SCAN+U (U = 2.4 eV on Ni)", "starting_structure": "a calculated one from the Open Quantum Materials Database"}, "values": {"refractive_index_at_long_wavelengths": 2.42, "electronic_permittivity": 5.84, "refractive_index_at_589_nm": 2.59, "refractive_index_at_589_nm_by_polarisation": {"along a": 2.59, "along b": 2.6, "along c": 2.57}, "birefringence_at_long_wavelengths": 0.138, "birefringence_at_589_nm": 0.037, "abbe_number": null, "onset_of_direct_absorption_at_1_per_μm_eV": 1.09, "onset_above_band_gap_eV": 0.25, "onset_of_direct_absorption_at_10_per_μm_eV": 2.57, "direct_absorption_at_589_nm_per_μm": 5.8, "efficiency_of_an_ideal_solar_cell_0.5_μm_thick_by_direct_absorption_percent": 21.9}, "ground_state": {"method": "r²SCAN+U", "program": "dft", "energy_above_hull_meV_per_atom": 172, "magnetic_order": "antiferromagnetic"}, "notes_on_the_results": {"notes": ["Every transition is moved up by 0.79 eV, which makes the least direct gap 0.99 eV, as in HSE06. The band gap in HSE06 is 0.84 eV, and without phonons nothing is absorbed between the two.", "The transition across r²SCAN+U's least direct gap is weak: its Kane energy 2|p|²/m is 0.04 eV, as a mean over polarisations (0.11 along a, 0.00 along b and 0.00 along c). That is summed over the 2 transitions within about 0.03 eV of the lowest. The first transition at that point whose mean Kane energy is 1 eV or more lies 1.03 eV higher.", "Some polarisation reaches 1 per μm at 1.07 eV, and at 1.50 eV all of them do, a spread of 0.44 eV. By axis, it is first reached at 1.50 eV along a, 1.10 eV along b and 1.07 eV along c.", "Up to 8 eV, the mean ε₂, smoothed by 0.1 eV, has peaks of 4.0 at 4.5 eV, 4.1 at 6.3 eV and 5.8 at 7.1 eV.", "Light of 589 nm lies above the direct gap, so the index there is the real part of a complex one, which we haven't tested and which can change fast with the wavelength. The mean index rises by 0.0164 from 656 to 486 nm, for an Abbe number of 96.4, which doesn't count, since the crystal absorbs at or near those wavelengths.", "Sunlight (AM1.5G) offers 52.4 mA/cm² above the band gap of 0.84 eV, of which a film 500 nm thick on a mirror, with no reflection at its front, absorbs 43.1 by direct transitions. With only the radiative loss of a perfect absorber with that gap, a film's efficiency would be 21.9%. That is as uncertain as the absorption near the edge.", "The shift exceeds the gap that it corrects, so the strength of the absorption near the edge is uncertain. Where that absorption is strong, the index is uncertain too, even at long wavelengths. In a magnet one shift for all transitions is crude, and those within an ion's own shell, which colour many such crystals, are missing. If p, d or f levels of Tl form a band edge, spin–orbit coupling mixes them, which can brighten a weak or forbidden transition, though not one that parity forbids, and can shrink the spread between polarisations.", "The remaining notes are on the crystal's structure and ground state.", "The crystal's relaxation began in space group I4_1/amd with 14 atoms in the primitive cell, and didn't keep that symmetry.", "Another structure of this formula, one built by analogy with a form of NiGa₂O₄, in space group Imma, lies 133 meV per atom below the crystal.", "The ground state's band edges weren't searched for again with spin–orbit coupling, so its gap with that may be too wide."]}, "run_times": {"this_property": ["HSE06 single point with band energies, 3 runs (28 atoms, 24 k-points, spin-polarised): from 1.9 min to 2.4 min (both of those: bands at 5 k-points) on 16 vCPUs (Intel Xeon), summing to 6.5 min.", "PBEsol+U single point, 2 runs (28 atoms, 8 k-points, spin-polarised): 14 to 23 s each on 4 vCPUs (Intel Xeon).", "PBEsol+U search for the lowest filling of the orbitals (28 atoms, 8 k-points, spin-polarised, light settings): 4.3 min on 4 vCPUs (Intel Xeon).", "r²SCAN+U single point with independent-particle optics (28 atoms, 256 k-points, 240 bands, k·p interpolation between the k-points, spin-polarised): 4.4 min on 16 vCPUs (Intel Xeon).", "r²SCAN+U single point with independent-particle optics (28 atoms, 256 k-points, 1 k-point for the optics, 53 empty bands, spin-polarised): 2.1 min on 16 vCPUs (Intel Xeon).", "Together these used 3.8 vCPU-hours."]}}